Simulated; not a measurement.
{"material": "amorphous Y₀.₇Si₀.₃O₁.₆₅ on Ga₂AsSb", "family": "amorphous insulators on silicon, germanium and other cubic channels", "design": {"channel": "Ga2AsSb", "host": "Y", "guest": "Si", "share": 0.3, "nitrogen": 0}, "what": "one cell of amorphous Y₀.₇Si₀.₃O₁.₆₅", "formula": "Y28O66Si12", "method": "Quenched from the melt with the learned potential PET-MAD, which also gave the vibrations, and relaxed with its cell in r²SCAN (our DFT code). The gap with vibrations is from one snapshot, so its difference from the gap at rest is noisy. A gap is at Γ. It passes over one filled level for every 20 anions, and up to as many empty ones that are spread over fewer than ten atoms. The optical permittivity is from r²SCAN in VASP.", "check_against_measurements": {"summary": "This method failed its check, against internal photoemission from one group on 12 channels and photoemission from seven groups on silicon. Between channels, a change in the insulator's conduction edge over the channel's valence edge was 0.68 eV off (root mean square), where 0.5 was allowed and predicting no change gives 0.70. A change of insulator was 0.69 eV off for electrons, against 0.64, and 0.87 for holes, against 0.92. Without silica, both were about twice as far off as predicting no change. Against internal photoemission, the conduction edges of insulators other than silica lay 0.5 eV too low on silicon, on average, and 0.5 eV too high on germanium. Barriers for holes were 0.7 eV too high on average, and Al₂O₃'s and HfO₂'s on silicon 0.9 to 2.3 eV too high. Nine of the alloy channels weren't compared, SiGe among them. The channel's gap, which the barrier for electrons subtracts, is unchecked, as are the density, the permittivity and the bonds.", "properties": {}}, "caveats": ["By our own rule, a cell is partly crystallised if its cations' strongest Bragg peak is over half a perfect crystal's. Glassy ones have 0.15 to 0.4 of it, and some lie between.", "The hybrid's gaps of these glasses can miss those of real films by about 2 eV either way. Silica's is 9.9 eV against a measured 8.9 (Afanas'ev and Stesmans, 2000)."], "quench_ps": 13.8, "partly_crystallised": false, "density_g_cm3": 4.358, "optical_permittivity_zz": 3.366, "gap_ev": {"r2scan": 4.522, "hse06": 5.565, "dielectric_dependent_pbe0": 6.747, "dielectric_dependent_pbe0_with_vibrations": 6.557}, "cations": {"Si": {"anions_around": 4.0, "median_bond_angstrom": 1.629}, "Y": {"anions_around": 6.679, "median_bond_angstrom": 2.312}}, "largest_force_left_ev_angstrom": 0.045, "structure_from_learned_potential": {"lattice_angstrom": [[11.39, 0.0, 0.0], [0.0, 11.39, 0.0], [0.0, 0.0, 11.39]], "sites_fractional": [["O", 0.4289, 0.9136, 0.0518], ["O", 0.4168, 0.8578, 0.2865], ["O", 0.6565, 0.2111, 0.3808], ["O", 0.1808, 0.5534, 0.4714], ["O", 0.0102, 0.0826, 0.8139], ["O", 0.192, 0.0938, 0.0407], ["Y", 0.6084, 0.0059, 0.0074], ["Y", 0.0227, 0.2587, 0.7055], ["Y", 0.3205, 0.7064, 0.7336], ["O", 0.5984, 0.1801, 0.1277], ["Y", 0.7926, 0.7819, 0.1352], ["O", 0.3424, 0.3701, 0.2995], ["O", 0.9116, 0.9181, 0.2184], ["Y", 0.5371, 0.2886, 0.9612], ["Y", 0.3182, 0.0009, 0.9242], ["O", 0.5912, 0.1642, 0.6249], ["Si", 0.4813, 0.8349, 0.1597], ["Y", 0.3617, 0.4626, 0.4707], ["O", 0.0775, 0.4946, 0.2793], ["O", 0.8905, 0.3048, 0.3192], ["Si", 0.9142, 0.9463, 0.3538], ["Si", 0.069, 0.9544, 0.7971], ["Y", 0.5093, 0.7583, 0.4391], ["O", 0.8802, 0.2225, 0.5713], ["O", 0.1222, 0.129, 0.2566], ["O", 0.1866, 0.3546, 0.7714], ["Y", 0.7966, 0.6555, 0.4252], ["O", 0.4779, 0.6429, 0.8195], ["O", 0.1435, 0.9032, 0.9053], ["O", 0.3374, 0.708, 0.5337], ["Si", 0.0673, 0.4729, 0.4198], ["O", 0.3009, 0.0031, 0.5162], ["O", 0.9364, 0.5106, 0.4604], ["O", 0.4612, 0.4131, 0.1151], ["Y", 0.1403, 0.4286, 0.9614], ["O", 0.3639, 0.4048, 0.8992], ["Si", 0.3267, 0.3854, 0.7608], ["O", 0.9837, 0.773, 0.0514], ["O", 0.4761, 0.6955, 0.1224], ["Si", 0.198, 0.6924, 0.5063], ["O", 0.9216, 0.1452, 0.0746], ["O", 0.7952, 0.9303, 0.9972], ["O", 0.8656, 0.6996, 0.6135], ["Y", 0.0859, 0.6911, 0.2033], ["Y", 0.72, 0.0654, 0.5182], ["Si", 0.3232, 0.4086, 0.1661], ["Si", 0.2225, 0.1614, 0.1609], ["O", 0.5842, 0.9198, 0.5567], ["O", 0.9542, 0.5596, 0.7934], ["O", 0.8503, 0.8479, 0.4324], ["Y", 0.9855, 0.8481, 0.5793], ["O", 0.4791, 0.1132, 0.9027], ["Y", 0.5914, 0.5267, 0.7155], ["Y", 0.7744, 0.3647, 0.4813], ["O", 0.4652, 0.5761, 0.3727], ["O", 0.2389, 0.3003, 0.1114], ["O", 0.844, 0.0705, 0.3648], ["O", 0.4206, 0.2623, 0.4846], ["O", 0.7301, 0.4857, 0.3336], ["O", 0.6352, 0.4271, 0.8802], ["O", 0.7886, 0.4768, 0.6467], ["O", 0.8118, 0.3424, 0.073], ["Y", 0.4014, 0.5867, 0.98], ["Si", 0.5077, 0.2747, 0.5958], ["O", 0.3409, 0.1135, 0.2265], ["O", 0.4293, 0.2914, 0.7178], ["O", 0.1324, 0.7158, 0.6306], ["O", 0.1602, 0.8695, 0.1807], ["Y", 0.589, 0.5636, 0.2287], ["O", 0.2947, 0.0913, 0.7375], ["Si", 0.8488, 0.5909, 0.704], ["Y", 0.2381, 0.9482, 0.3312], ["O", 0.1345, 0.947, 0.6704], ["Y", 0.6924, 0.8094, 0.682], ["O", 0.3783, 0.8756, 0.7836], ["O", 0.5799, 0.3942, 0.5692], ["O", 0.6553, 0.72, 0.314], ["O", 0.7613, 0.1822, 0.9091], ["Y", 0.8913, 0.4754, 0.2137], ["O", 0.6177, 0.8822, 0.1553], ["O", 0.0377, 0.9754, 0.4216], ["Y", 0.0332, 0.969, 0.0774], ["O", 0.636, 0.9471, 0.8095], ["Y", 0.0183, 0.1867, 0.4171], ["O", 0.1264, 0.1526, 0.5855], ["O", 0.7436, 0.5906, 0.0925], ["O", 0.9068, 0.6687, 0.2623], ["O", 0.9651, 0.8559, 0.7865], ["O", 0.7457, 0.641, 0.7956], ["Y", 0.0463, 0.7013, 0.8941], ["Y", 0.4823, 0.2212, 0.2972], ["Y", 0.8048, 0.4998, 0.9405], ["Si", 0.2231, 0.0555, 0.621], ["O", 0.1038, 0.3484, 0.4732], ["Si", 0.87, 0.2414, 0.9838], ["O", 0.8214, 0.9577, 0.6407], ["O", 0.2224, 0.6202, 0.892], ["O", 0.6221, 0.6698, 0.5725], ["O", 0.2576, 0.5217, 0.112], ["O", 0.9613, 0.3145, 0.8986], ["Y", 0.4814, 0.0153, 0.7049], ["Y", 0.819, 0.0123, 0.8302], ["O", 0.3538, 0.4949, 0.6721], ["Y", 0.7766, 0.189, 0.2209], ["O", 0.0012, 0.5328, 0.0329], ["O", 0.1476, 0.7677, 0.3983]]}, "structure_after_r2scan": {"lattice_angstrom": [[11.166, -0.39, 0.458], [-0.39, 11.69, 0.067], [0.458, 0.067, 11.366]], "sites_fractional": [["O", 0.4422, 0.8786, 0.069], ["O", 0.4179, 0.8319, 0.3044], ["O", 0.6196, 0.1657, 0.3854], ["O", 0.1714, 0.5788, 0.4996], ["O", 0.0135, 0.1013, 0.8017], ["O", 0.1652, 0.09, 0.0434], ["Y", 0.6088, 0.9979, 0.0186], ["Y", 0.0325, 0.2733, 0.7102], ["Y", 0.3296, 0.6931, 0.776], ["O", 0.5837, 0.161, 0.1384], ["Y", 0.7836, 0.7629, 0.1412], ["O", 0.372, 0.3472, 0.2896], ["O", 0.9074, 0.9197, 0.2043], ["Y", 0.5398, 0.2608, 0.9785], ["Y", 0.2931, 0.9495, 0.9964], ["O", 0.5748, 0.1466, 0.6387], ["Si", 0.4918, 0.8093, 0.1769], ["Y", 0.3264, 0.4325, 0.4693], ["O", 0.0969, 0.5497, 0.2779], ["O", 0.8853, 0.2978, 0.3252], ["Si", 0.9099, 0.953, 0.3389], ["Si", 0.0746, 0.9813, 0.7725], ["Y", 0.5092, 0.7381, 0.4539], ["O", 0.9047, 0.2448, 0.5783], ["O", 0.1384, 0.2121, 0.2413], ["O", 0.1961, 0.3656, 0.7828], ["Y", 0.8015, 0.6516, 0.4248], ["O", 0.5211, 0.6687, 0.8021], ["O", 0.1286, 0.9272, 0.8848], ["O", 0.3423, 0.7237, 0.5718], ["Si", 0.0803, 0.5069, 0.4127], ["O", 0.3009, 0.0516, 0.4522], ["O", 0.9367, 0.507, 0.4452], ["O", 0.4884, 0.4235, 0.1001], ["Y", 0.1542, 0.4653, 0.9605], ["O", 0.3617, 0.4819, 0.8813], ["Si", 0.3391, 0.4049, 0.7657], ["O", 0.9591, 0.7746, 0.0249], ["O", 0.488, 0.6746, 0.1419], ["Si", 0.2014, 0.7085, 0.5513], ["O", 0.8926, 0.1532, 0.0714], ["O", 0.8046, 0.951, 0.9742], ["O", 0.8988, 0.696, 0.6016], ["Y", 0.0796, 0.6868, 0.1384], ["Y", 0.6806, 0.037, 0.5124], ["Si", 0.3508, 0.3809, 0.1528], ["Si", 0.2283, 0.1577, 0.1462], ["O", 0.5596, 0.8934, 0.5789], ["O", 0.9617, 0.5565, 0.7866], ["O", 0.8551, 0.8444, 0.4204], ["Y", 0.9818, 0.8689, 0.5621], ["O", 0.4603, 0.0862, 0.9282], ["Y", 0.5969, 0.5141, 0.698], ["Y", 0.7879, 0.3619, 0.4953], ["O", 0.4488, 0.5631, 0.3969], ["O", 0.3296, 0.258, 0.0824], ["O", 0.8322, 0.0643, 0.3636], ["O", 0.4104, 0.2661, 0.5134], ["O", 0.7287, 0.4738, 0.3424], ["O", 0.6278, 0.4378, 0.8827], ["O", 0.793, 0.4861, 0.6444], ["O", 0.7833, 0.3401, 0.0786], ["Y", 0.5281, 0.5776, 0.9751], ["Si", 0.5009, 0.2601, 0.6186], ["O", 0.3156, 0.0705, 0.2074], ["O", 0.4378, 0.3051, 0.7504], ["O", 0.1424, 0.7235, 0.684], ["O", 0.1782, 0.8533, 0.1516], ["Y", 0.5796, 0.5376, 0.2532], ["O", 0.3273, 0.1032, 0.6831], ["Si", 0.8626, 0.5954, 0.6992], ["Y", 0.2367, 0.9164, 0.3192], ["O", 0.1409, 0.981, 0.6385], ["Y", 0.6688, 0.7948, 0.704], ["O", 0.3537, 0.8625, 0.8298], ["O", 0.6035, 0.3628, 0.5841], ["O", 0.6585, 0.7009, 0.3155], ["O", 0.7281, 0.1802, 0.9165], ["Y", 0.9025, 0.4666, 0.2279], ["O", 0.6278, 0.8745, 0.1685], ["O", 0.0408, 0.992, 0.3886], ["Y", 0.9846, 0.9842, 0.0372], ["O", 0.6308, 0.9407, 0.8226], ["Y", 0.0296, 0.2047, 0.4079], ["O", 0.1482, 0.1897, 0.5677], ["O", 0.7075, 0.5936, 0.0677], ["O", 0.8998, 0.6599, 0.2434], ["O", 0.9594, 0.888, 0.7604], ["O", 0.7642, 0.6479, 0.7963], ["Y", 0.0307, 0.7313, 0.8529], ["Y", 0.4391, 0.1724, 0.3327], ["Y", 0.814, 0.4935, 0.941], ["Si", 0.2406, 0.0895, 0.5801], ["O", 0.1278, 0.3814, 0.4366], ["Si", 0.8395, 0.2447, 0.9853], ["O", 0.8031, 0.9582, 0.6257], ["O", 0.1814, 0.6515, 0.9298], ["O", 0.6409, 0.6611, 0.5681], ["O", 0.2521, 0.4623, 0.1156], ["O", 0.9285, 0.3182, 0.8871], ["Y", 0.4655, 0.0027, 0.7486], ["Y", 0.8087, 0.0311, 0.8018], ["O", 0.376, 0.4896, 0.6528], ["Y", 0.7545, 0.1858, 0.2346], ["O", 0.9854, 0.5174, 0.0485], ["O", 0.1488, 0.7959, 0.4608]]}, "run_times": ["r²SCAN and HSE06 on the channel's crystal in our DFT code (8 atoms): 91 s on 16 vCPUs (AMD EPYC).", "melt, quench and vibrations of the glass with PET-MAD, 6 runs (106 atoms): 1,943 to 2,225 s each on 4 vCPUs (AMD EPYC).", "r²SCAN relaxation of the glass in our DFT code, 6 runs (106 atoms): 108 to 1,017 s each on 16 vCPUs (AMD EPYC, Intel Xeon).", "levels of the glass in our DFT code, once with HSE06 and twice with dielectric-dependent PBE0, 6 runs (106 atoms): 289 to 596 s each on 16 vCPUs (AMD EPYC, Intel Xeon).", "melt and quench of the insulator on the channel with PET-MAD, 10 runs (243 atoms): 502 to 1,318 s each on 16 vCPUs (AMD EPYC, Intel Xeon).", "r²SCAN relaxation of the stack in our DFT code, 10 runs (243 atoms): 240 to 669 s each on 16 vCPUs (AMD EPYC, Intel Xeon)."]}